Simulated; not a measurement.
{"formula": "Cd2BeO3", "space_group": "Cmc2_1", "property": "point defect", "of": {"defect": "V on Cd's site"}, "method": {"name": "HSE06 supercell at one k-point, with the atoms held where r²SCAN left them after a search in PBEsol, and corrected for its size", "program": "VASP 6.6.1, with our DFT code for the band gap and the permittivities, and pydefect 0.10.1 for the correction", "known_error": "Twelve levels of V to Ni in five semiconductors, none an oxide or halide, lay 0.2 eV too near the valence band on average and up to 0.75."}, "notes": ["Charges from +3 to +1 were calculated, in a supercell of 72 atoms whose images lie 9.9 Å apart. There, at one mean-value k-point, away from Γ, VASP relaxed 14 defect structures with PBEsol, and then, with r²SCAN, the best at each charge that the defect held. A relaxation stops, often at its first step in the second functional, once it is predicted to gain under 4 meV more in the first or 8 meV in the second, and that gain is counted. One that runs out of steps may have up to 50 meV left. The size correction (after Kumagai and Oba) uses a static permittivity of 9.6 to 14.1 by axis.", "Where V has a partly filled d or f shell, its levels are less sure, since its structures and spins come from semilocal functionals, and a hybrid too can misplace such a shell.", "Only the nearest neighbours are listed, so longer bonds may be left out.", "The remaining notes are on the crystal's structure and ground state.", "The gap of an oxide of Zn, Cd, In or tetravalent Sn in r²SCAN is often half the real one."], "caution": "Some of these results are doubtful; see the notes after them.", "structure": {"cell": {"a": 10.066, "b": 5.78, "c": 4.972}, "sites": [["Cd", "8b", 0.1554, 0.186, 0], ["Be", "4a", 0, 0.3484, 0.4795], ["O", "4a", 0, 0.4127, 0.1562], ["O", "8b", 0.1367, 0.1936, 0.5453]], "relaxed_in": "r²SCAN", "starting_structure": "a calculated one from the Alexandria database"}, "values": {"host_band_gap_eV": 2.15, "stable_charges": null, "transition_levels": [{"charges": "+3/+2", "above_valence_band_eV": 1.06, "below_conduction_band_eV": 1.09}, {"charges": "+2/+1", "above_valence_band_eV": null, "below_conduction_band_eV": null}, {"charges": "+1/0", "above_valence_band_eV": null, "below_conduction_band_eV": null}]}, "ground_state": {"method": "r²SCAN", "program": "our DFT code", "energy_above_hull_meV_per_atom": 82, "magnetic_order": "none"}, "notes_on_the_results": {"notes": ["VASP then ran HSE06 on two of the defect's structures and on the perfect cell, with the atoms held. Those are the states that were stable in r²SCAN or might become so, with any other spin that lay lowest in PBEsol but that neither of the two could hold, and the hybrid hasn't tested any other charge. The valence-band top is the perfect cell's highest level, moved by r²SCAN's step from its k-point to the true top, and the gap of 2.1 eV is HSE06's by our DFT code.", "As the Fermi level rises through the gap, the defect's charge seems to go from +3 to +2, then +1, then 0. (+3/+2) lies 1.06 eV above the valence-band top and 1.09 eV below the conduction-band bottom. (+2/+1) isn't settled: at a charge of +1, a further electron may well be held like the one before it, but this method can't show by how much. (+1/0) isn't settled: at a charge of +1, a further electron may well be held like the one before it, but this method can't show by how much. It isn't known whether the defect can turn negative.", "Counting from the valence-band top, the study from r²SCAN's energies, in the same gap, has (+3/+2) at 1.19 eV; (+2/+1) not settled; (+1/0) not settled. That study's energy at a charge of +2 isn't plain r²SCAN's, whose self-interaction tends to spread a carrier. The trapped electron's energy is taken from its orbital, as calculated in the same structure without that carrier. Not all of that study's levels are settled.", "At a charge of +3, it has 4 O at 1.73 to 1.76 Å, where Cd had 4 O at 2.18 to 2.27 Å. At a charge of +2, with one unpaired electron and 94% of the atoms' spin on one V, it has 4 O at 1.78 to 1.86 Å, where Cd had 4 O at 2.18 to 2.27 Å.", "With self-interaction taken out, the study in r²SCAN traps an electron 0.95 eV from the conduction-band bottom, at a charge of +2. Methods can differ by half an eV or more on such a carrier, even on one structure."]}, "run_times": {"this_property": ["Our DFT code, r²SCAN single point (12 atoms, 72 k-points): 12 s on 4 vCPUs (Intel Xeon Platinum 8259CL).", "Our DFT code, HSE06 single point with band energies (12 atoms, 150 k-points, bands at 3 k-points): 47 s on 16 vCPUs (AMD EPYC).", "Our DFT code, r²SCAN single point with band energies (12 atoms, 150 k-points, bands at 4 k-points): 7 s on 4 vCPUs (AMD EPYC 9R45).", "Our DFT code, r²SCAN DFPT Γ-point phonons, permittivity and Born charges with their ground state (12 atoms, 160 k-points, further k-points of its own for the field's response): 1.7 min on 16 vCPUs (AMD EPYC).", "pydefect, finite-size charge corrections, 20 runs: 2 to 5 s each on 4 vCPUs, summing to 57 s.", "Its runs, timed or not, include those on the perfect crystal, and the semilocal search for the defect's structures."]}}